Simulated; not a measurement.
{"formula": "CaZnAl", "space_group": "Pnma", "property": "optical response and colour of a metal", "method": {"name": "r²SCAN", "program": "dft", "known_error": "In our tests on 21 metals, its reflectance near 633 nm missed the measured one by 4 percentage points in the median, but by 19 to 28 in copper, TiN and AuAl₂, and in an earlier test by 38 in VN."}, "notes": ["The spectrum is that of independent particles, without local fields or spin–orbit coupling. The free electrons' damping isn't calculated, but taken as 0.1 eV. The transitions between bands are smeared by 0.1 eV, and their lifetimes, which would smooth peaks and dips, are left out.", "A reflectance is a flat surface's at normal incidence, and the colour is that of its mirror reflection in daylight. They and ε are means over polarisations. The film is free-standing and has that mean ε, and the sunlight is AM1.5G. The sphere is far smaller than the wavelength, and a value for a range is a mean over photon energy. The dip is the lowest clear local minimum from 390 to 750 nm, and its place is only rough.", "The lowest plasmon is taken as the first energy at which ε₁ rises through zero with an ε₂ under 2, or under 5 if that zero is sharp. The strongest peak of energy loss can lie far higher. Over 8 eV ε₁ often grazes zero, so the plasmon can be many eV wide, and another zero could have counted. Its energy hasn't been tested against measurement."], "values": {"unscreened_plasma_energy_of_free_electrons_eV": 3.87, "least_unscreened_plasma_energy_over_polarisations_eV": 3.09, "polarisation_of_plasmon_and_onset": "along b", "lowest_plasmon_eV": 12.42, "interband_onset_eV": null, "reflectance_percent": {"450 nm": 59, "550 nm": 64, "633 nm": 62, "650 nm": 60}, "permittivity_at_633_nm": {"ε1": -3.8, "ε2": 28}, "dip_in_reflectance": {"wavelength_nm": 410, "reflectance_percent": 53}, "interband_ε2": {"0.5 eV": 31, "0.75 eV": 31, "1 eV": 31, "1.25 eV": 24, "1.5 eV": 28, "2 eV": 28, "3 eV": 11, "5 eV": 4.7}, "plasmonic_quality_−ε1/ε2_at_633_nm": 0.13, "colour_CIELAB": {"L*": 84, "a*": -2, "b*": 4, "C*": 4}, "sunlight_absorbed_by_an_opaque_piece_percent": 39, "daylight_through_a_10_nm_film_percent": 20, "width_of_hyperbolic_range_eV": 0.0, "absorption_of_a_small_sphere_in_water_um2_per_um3": {"400 to 700 nm": 16, "700 to 1350 nm": 4.9}, "mean_interband_ε2_from_800_to_2500_nm": 29}, "structure": {"cell": {"a": 7.325, "b": 4.465, "c": 7.857}, "sites": [["Ca", "4c", 0.0037, 0.25, 0.1977], ["Zn", "4c", 0.3007, 0.25, 0.9048], ["Al", "4c", 0.1766, 0.25, 0.5773]], "relaxed_in": "r²SCAN", "starting_structure": "a calculated one from the Alexandria database"}, "ground_state": {"method": "r²SCAN", "program": "dft", "energy_above_hull_meV_per_atom": 1, "magnetic_order": "none"}, "notes_on_the_results": {"notes": ["The free electrons' plasma energy is 3.87 eV (3.1 along a, 4.8 along b and 3.5 along c). The plasmon is given for light polarised along b, where the crystal conducts best. With the transitions between bands, the lowest plasmon lies at 12.42 eV, where that polarisation's ε₁ rises through zero and ε₂, with the free electrons' part, is 0.26.", "For light polarised along b, the ε₂ of the transitions between bands is already over 1 at 0.3 eV, the lowest energy that is looked at, so no onset is given. A clear window, in which it stays under 1 just above the plasmon, is looked for only where the plasmon lies under 5 eV.", "At 633 nm, depending on the polarisation, it reflects 63% along a, 58% along b and 63% along c, a contrast of 5 points.", "The absorption of a small sphere of it in water has no strong, clear peak between 0.5 and 5 eV, but rises to 113 μm² per μm³ by 5 eV. The sphere's plasmon needs ε₁ near −3.5 and a small ε₂.", "From 0.68 eV to 1.91 eV, ε₁ is negative for one polarisation and positive for another. But to count as hyperbolic it has to be larger in size than ε₂ in both, and no such range is 0.05 eV wide. Within that stretch it comes nearest at 1.08 eV, where ε is 13 + 22i along a, −15 + 27i along b and −6.5 + 35i along c."]}, "run_times": {"this_property": ["r²SCAN single point with independent-particle optics (12 atoms, 224 k-points, 112-point k-mesh for the optics, 145 bands, k·p interpolation between the k-points): 98 s on 4 vCPUs (AMD EPYC)."]}}